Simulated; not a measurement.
{"formula": "CsAg(NO3)2", "space_group": "C2/m", "property": "infrared spectrum", "method": {"name": "r²SCAN, from the harmonic vibrations at Γ and the Born charges", "program": "dft", "known_error": "In our tests of r²SCAN on 200 measured infrared and Raman lines of 41 crystals, half of the frequencies were within 1.6% and nine in ten within 7%, soft ones worst, but no intensity was compared with a measurement."}, "notes": ["By symmetry, the optical modes are 19Ag + 11Bg, seen in Raman spectra alone; and 10Au + 17Bu, seen in infrared spectra alone.", "Only a few kinds of bond are examined in naming a mode's motion, so it may also stretch others.", "The lines are at their harmonic, transverse frequencies. Stability away from Γ wasn't calculated. Intensities are areas, averaged over directions and for a mole of the formula as it's written. A relative one has the largest as 100, and is null where symmetry forbids the line. Brackets give the direction of the field that is absorbed. Only the main shares of the kinetic energy are given.", "The remaining notes are on the crystal's structure and ground state.", "r²SCAN puts Cu's and Ag's filled d levels too high, so such a compound's gap is typically 0.8 to 1.5 eV too narrow, and can close."], "values": {"infrared_active_lines": 27, "strongest_line_cm-1": 1390, "its_intensity_km_per_mol": 1409, "total_intensity_km_per_mol": 3974, "highest_polar_longitudinal_frequency_cm-1": 1516, "lines": [{"frequency_cm-1": 28, "symmetry": "Bu (⊥ b)", "relative_intensity": 0, "raman_active": false, "kinetic_energy": "Ag 36%, Cs 34%, O 23%"}, {"frequency_cm-1": 29, "symmetry": "Bg", "relative_intensity": null, "raman_active": true, "kinetic_energy": "Ag 70%, Cs 18%"}, {"frequency_cm-1": 32, "symmetry": "Ag", "relative_intensity": null, "raman_active": true, "kinetic_energy": "Ag 45%, Cs 36%"}, {"frequency_cm-1": 34, "symmetry": "Au (∥ b)", "relative_intensity": 0, "raman_active": false, "kinetic_energy": "Ag 62%, Cs 21%, O 15%"}, {"frequency_cm-1": 45, "symmetry": "Au (∥ b)", "relative_intensity": 1, "raman_active": false, "kinetic_energy": "O 66%, N 17%, Cs 16%", "motion": "shifts NO₃ groups"}, {"frequency_cm-1": 46, "symmetry": "Ag", "relative_intensity": null, "raman_active": true, "kinetic_energy": "Cs 57%, Ag 28%"}, {"frequency_cm-1": 49, "symmetry": "Bg", "relative_intensity": null, "raman_active": true, "kinetic_energy": "Cs 63%, Ag 26%"}, {"frequency_cm-1": 50, "symmetry": "Ag", "relative_intensity": null, "raman_active": true, "kinetic_energy": "Cs 40%, Ag 36%, O 20%"}, {"frequency_cm-1": 61, "symmetry": "Bu (⊥ b)", "relative_intensity": 2, "raman_active": false, "kinetic_energy": "Cs 45%, O 43%"}, {"frequency_cm-1": 68, "symmetry": "Bu (⊥ b)", "relative_intensity": 0, "raman_active": false, "kinetic_energy": "O 52%, Ag 26%, Cs 16%"}, {"frequency_cm-1": 70, "symmetry": "Ag", "relative_intensity": null, "raman_active": true, "kinetic_energy": "O 65%, Cs 24%"}, {"frequency_cm-1": 73, "symmetry": "Bu (⊥ b)", "relative_intensity": 2, "raman_active": false, "kinetic_energy": "O 51%, Cs 31%", "motion": "shifts NO₃ groups"}, {"frequency_cm-1": 75, "symmetry": "Ag", "relative_intensity": null, "raman_active": true, "kinetic_energy": "Cs 39%, O 27%, Ag 27%"}, {"frequency_cm-1": 75, "symmetry": "Au (∥ b)", "relative_intensity": 1, "raman_active": false, "kinetic_energy": "O 80%", "motion": "turns NO₃ groups"}, {"frequency_cm-1": 77, "symmetry": "Bg", "relative_intensity": null, "raman_active": true, "kinetic_energy": "O 75%, N 15%", "motion": "shifts NO₃ groups"}, {"frequency_cm-1": 102, "symmetry": "Bg", "relative_intensity": null, "raman_active": true, "kinetic_energy": "O 96%", "motion": "turns NO₃ groups"}, {"frequency_cm-1": 119, "symmetry": "Au (∥ b)", "relative_intensity": 2, "raman_active": false, "kinetic_energy": "O 75%, Cs 16%"}, {"frequency_cm-1": 123, "symmetry": "Bg", "relative_intensity": null, "raman_active": true, "kinetic_energy": "O 81%"}, {"frequency_cm-1": 133, "symmetry": "Bg", "relative_intensity": null, "raman_active": true, "kinetic_energy": "O 98%", "motion": "turns NO₃ groups"}, {"frequency_cm-1": 134, "symmetry": "Au (∥ b)", "relative_intensity": 0, "raman_active": false, "kinetic_energy": "O 92%", "motion": "turns NO₃ groups"}, {"frequency_cm-1": 137, "symmetry": "Bg", "relative_intensity": null, "raman_active": true, "kinetic_energy": "O 90%", "motion": "turns NO₃ groups"}, {"frequency_cm-1": 140, "symmetry": "Ag", "relative_intensity": null, "raman_active": true, "kinetic_energy": "O 77%", "motion": "shifts NO₃ groups"}, {"frequency_cm-1": 141, "symmetry": "Bu (⊥ b)", "relative_intensity": 5, "raman_active": false, "kinetic_energy": "O 58%, Ag 28%", "motion": "shifts NO₃ groups"}, {"frequency_cm-1": 150, "symmetry": "Au (∥ b)", "relative_intensity": 0, "raman_active": false, "kinetic_energy": "O 100%", "motion": "turns NO₃ groups"}, {"frequency_cm-1": 156, "symmetry": "Ag", "relative_intensity": null, "raman_active": true, "kinetic_energy": "O 68%, Ag 17%", "motion": "shifts NO₃ groups"}, {"frequency_cm-1": 160, "symmetry": "Au (∥ b)", "relative_intensity": 0, "raman_active": false, "kinetic_energy": "O 100%", "motion": "turns NO₃ groups"}, {"frequency_cm-1": 171, "symmetry": "Bu (⊥ b)", "relative_intensity": 2, "raman_active": false, "kinetic_energy": "O 73%, N 16%", "motion": "shifts NO₃ groups"}, {"frequency_cm-1": 179, "symmetry": "Ag", "relative_intensity": null, "raman_active": true, "kinetic_energy": "O 84%", "motion": "shifts NO₃ groups"}, {"frequency_cm-1": 187, "symmetry": "Bu (⊥ b)", "relative_intensity": 1, "raman_active": false, "kinetic_energy": "O 89%", "motion": "turns NO₃ groups"}, {"frequency_cm-1": 196, "symmetry": "Bu (⊥ b)", "relative_intensity": 3, "raman_active": false, "kinetic_energy": "O 67%, Ag 23%"}, {"frequency_cm-1": 200, "symmetry": "Ag", "relative_intensity": null, "raman_active": true, "kinetic_energy": "O 52%, Ag 36%", "motion": "stretches Ag–O"}, {"frequency_cm-1": 238, "symmetry": "Ag", "relative_intensity": null, "raman_active": true, "kinetic_energy": "O 93%", "motion": "turns NO₃ groups"}, {"frequency_cm-1": 239, "symmetry": "Bg", "relative_intensity": null, "raman_active": true, "kinetic_energy": "O 93%", "motion": "turns NO₃ groups"}, {"frequency_cm-1": 719, "symmetry": "Bg", "relative_intensity": null, "raman_active": true, "kinetic_energy": "O 94%", "motion": "bends NO₃ groups"}, {"frequency_cm-1": 721, "symmetry": "Au (∥ b)", "relative_intensity": 0, "raman_active": false, "kinetic_energy": "O 95%", "motion": "bends NO₃ groups"}, {"frequency_cm-1": 726, "symmetry": "Ag", "relative_intensity": null, "raman_active": true, "kinetic_energy": "O 94%", "motion": "bends NO₃ groups"}, {"frequency_cm-1": 726, "symmetry": "Bu (⊥ b)", "relative_intensity": 0, "raman_active": false, "kinetic_energy": "O 93%", "motion": "bends NO₃ groups"}, {"frequency_cm-1": 732, "symmetry": "Bu (⊥ b)", "relative_intensity": 0, "raman_active": false, "kinetic_energy": "O 93%", "motion": "bends NO₃ groups"}, {"frequency_cm-1": 733, "symmetry": "Ag", "relative_intensity": null, "raman_active": true, "kinetic_energy": "O 93%", "motion": "bends NO₃ groups"}, {"frequency_cm-1": 734, "symmetry": "Ag", "relative_intensity": null, "raman_active": true, "kinetic_energy": "O 94%", "motion": "bends NO₃ groups"}, {"frequency_cm-1": 734, "symmetry": "Bu (⊥ b)", "relative_intensity": 0, "raman_active": false, "kinetic_energy": "O 95%", "motion": "bends NO₃ groups"}, {"frequency_cm-1": 803, "symmetry": "Au (∥ b)", "relative_intensity": 0, "raman_active": false, "kinetic_energy": "N 78%, O 22%", "motion": "bends NO₃ groups"}, {"frequency_cm-1": 806, "symmetry": "Bg", "relative_intensity": null, "raman_active": true, "kinetic_energy": "N 78%, O 22%", "motion": "bends NO₃ groups"}, {"frequency_cm-1": 813, "symmetry": "Bu (⊥ b)", "relative_intensity": 2, "raman_active": false, "kinetic_energy": "N 77%, O 23%", "motion": "bends NO₃ groups"}, {"frequency_cm-1": 821, "symmetry": "Ag", "relative_intensity": null, "raman_active": true, "kinetic_energy": "N 78%, O 22%", "motion": "bends NO₃ groups"}, {"frequency_cm-1": 1067, "symmetry": "Bu (⊥ b)", "relative_intensity": 0, "raman_active": false, "kinetic_energy": "O 100%", "motion": "stretches N–O symmetrically"}, {"frequency_cm-1": 1068, "symmetry": "Ag", "relative_intensity": null, "raman_active": true, "kinetic_energy": "O 100%", "motion": "stretches N–O symmetrically"}, {"frequency_cm-1": 1072, "symmetry": "Ag", "relative_intensity": null, "raman_active": true, "kinetic_energy": "O 99%", "motion": "stretches N–O symmetrically"}, {"frequency_cm-1": 1073, "symmetry": "Bu (⊥ b)", "relative_intensity": 0, "raman_active": false, "kinetic_energy": "O 99%", "motion": "stretches N–O symmetrically"}, {"frequency_cm-1": 1322, "symmetry": "Bg", "relative_intensity": null, "raman_active": true, "kinetic_energy": "N 72%, O 28%", "motion": "stretches N–O antisymmetrically"}, {"frequency_cm-1": 1334, "symmetry": "Au (∥ b)", "relative_intensity": 53, "raman_active": false, "kinetic_energy": "N 72%, O 28%", "motion": "stretches N–O antisymmetrically"}, {"frequency_cm-1": 1348, "symmetry": "Ag", "relative_intensity": null, "raman_active": true, "kinetic_energy": "N 72%, O 28%", "motion": "stretches N–O antisymmetrically"}, {"frequency_cm-1": 1353, "symmetry": "Bu (⊥ b)", "relative_intensity": 78, "raman_active": false, "kinetic_energy": "N 72%, O 28%", "motion": "stretches N–O antisymmetrically"}, {"frequency_cm-1": 1381, "symmetry": "Ag", "relative_intensity": null, "raman_active": true, "kinetic_energy": "N 72%, O 28%", "motion": "stretches N–O antisymmetrically"}, {"frequency_cm-1": 1390, "symmetry": "Bu (⊥ b)", "relative_intensity": 100, "raman_active": false, "kinetic_energy": "N 71%, O 29%", "motion": "stretches N–O antisymmetrically"}, {"frequency_cm-1": 1448, "symmetry": "Ag", "relative_intensity": null, "raman_active": true, "kinetic_energy": "N 71%, O 29%", "motion": "stretches N–O antisymmetrically"}, {"frequency_cm-1": 1490, "symmetry": "Bu (⊥ b)", "relative_intensity": 26, "raman_active": false, "kinetic_energy": "N 70%, O 30%", "motion": "stretches N–O antisymmetrically"}]}, "structure": {"cell": {"a": 20.633, "b": 5.572, "c": 5.496, "beta": 96.13}, "sites": [["Cs", "4i", 0.0905, 0, 0.286], ["Ag", "4i", 0.3213, 0, 0.1796], ["N", "4i", 0.2597, 0, 0.6617], ["N", "4i", 0.4611, 0, 0.2344], ["O", "4i", 0.2186, 0, 0.8127], ["O", "4i", 0.2408, 0, 0.436], ["O", "4i", 0.3196, 0, 0.7322], ["O", "4i", 0.4786, 0, 0.7414], ["O", "8j", 0.0702, 0.3051, 0.7781]], "relaxed_in": "r²SCAN", "starting_structure": "a calculated one from the Materials Project"}, "ground_state": {"method": "r²SCAN", "program": "dft", "energy_above_hull_meV_per_atom": 0, "magnetic_order": "none"}, "notes_on_the_results": {"notes": ["The Born charges, as means over directions and each element's atoms, are 1.39 for Cs, 1.24 for Ag, 1.91 for N and −1.07 for O. A line's dipole needn't follow from the mean Born charges, since their principal values run from 0.84 to 1.47 for Ag, from 0.14 to 2.99 for N and from −2.14 to −0.34 for O."]}, "run_times": {"this_property": ["r²SCAN DFPT Γ-point phonons, permittivity and Born charges with their ground state (20 atoms, 36 k-points, further k-points of its own for the field's response): 38 s on 16 vCPUs (AMD EPYC)."]}}